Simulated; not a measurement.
{"material": "amorphous Al₅₃Hf₂₁Sc₂₀Si₆ oxide", "family": "amorphous high-κ oxides", "design": {"base": "Al", "second": "Hf", "second_percent": 21, "third": "Si", "third_percent": 6, "fourth": "Sc", "fourth_percent": 20, "nitrogen": 0}, "nominal_atomic_percent": {"Al": 20.11, "Hf": 7.97, "O": 62.05, "Sc": 7.59, "Si": 2.28}, "method": "One cell of this glass, which learned potentials quenched from the melt and DFT then relaxed. One cell's values scatter about the glass's. Springs kept the hot anions from pairing. So fast a quench leaves more disorder than a real glass has, and the composition may really crystallise or unmix. VASP then calculated the cells in r²SCAN+rVV10 at one k-point, without spin. A cell counts as relaxed if no force is over 0.15 eV/Å. A learned potential proposes how the ions follow a strain or a field, and directions in which it slides are pinned. That can leave one cell's modulus a fifth too high. The moduli are Voigt's averages, an upper bound. Neighbours are counted within 1.32 times the cation's usual distance to its three nearest anions, and their means are over the cations. The mean bond length averages each kind of bond's median. The formation energy is from the elements' crystals and molecules, whose runs had their own cutoff and k-meshes, with no correction. The electrons' responses are plain r²SCAN's. The spectrum is of independent electrons on a finer mesh, with the empty bands raised by HSE06's shift. Tauc's line is fitted where α is 30,000 to 200,000 per cm, and no gap is given where it ends well below the cells' lowest transitions. The index is at 633 nm, from ε∞ in a finite field, with that spectrum's dispersion.", "check_against_measurements": {"summary": "Against measurements on dense films and bulk glasses of oxides and oxynitrides, this method's mean error, and its root-mean-square error in a change, were: density 1% low and 5% (45 cases); Young's modulus 18% low and 21% (29 cases); index 1% high and 3% (34 cases); dielectric constant κ 3% low and 37% (76 cases); Tauc gap 13% low and 23% (31 cases, and 1 with no value). Over amorphous materials of all sorts, they were 1% high and 2% for 50 bond lengths, and 1% high and 13% for 53 coordination numbers. No formation energy or thermal conductivity was compared.", "properties": {"density": {"bar": "met", "least_change_taken_as_resolved": "12%"}, "Young's modulus": {"bar": "missed, with an error in a change of 21% (23% among films), against a bar of 11% and 64% for predicting no change", "least_change_taken_as_resolved": "26%"}, "refractive index": {"bar": "missed, with an error in a change of 4.1% among films, against a bar of 3.5% and 19% for predicting no change", "least_change_taken_as_resolved": "7%"}, "dielectric constant κ": {"bar": "missed, with an error in a change of 37% (45% among films), against a bar of 15% and 90% for predicting no change", "least_change_taken_as_resolved": "57%"}, "Tauc gap": {"bar": "missed, with an error in a change of 23%, against a bar of 9% and 39% for predicting no change", "least_change_taken_as_resolved": "26%"}, "mean bond length": {"bar": "missed, with an error in a change of 2.7% among films, against a bar of 2% and 22% for predicting no change", "least_change_taken_as_resolved": "4%"}, "mean coordination number": {"bar": "missed, with an error in a change of 13% (15% among films), against a bar of 10% and 69% for predicting no change", "least_change_taken_as_resolved": "17%"}}}, "atoms_in_the_cell": {"Al": 20, "Hf": 8, "O": 62, "Sc": 8, "Si": 2}, "density_g_per_cm3": 4.793, "youngs_modulus_gpa": 129.794, "mean_coordination": 5.263, "mean_bond_length_angstrom": 1.961, "formation_energy_ev_per_atom": -3.408, "bulk_modulus_gpa": 108.593, "shear_modulus_gpa": 49.89, "failures": [], "structure_from_the_learned_potential": {"cubic_cell_side_angstrom": 10.565, "positions_angstrom": {"Al": [[5.398, 3.263, 6.309], [6.815, 5.715, 6.265], [8.566, 10.558, 8.639], [9.193, 0.853, 3.474], [2.102, 9.14, 9.267], [7.3, 8.669, 3.952], [3.993, 0.639, 0.504], [4.343, 7.678, 3.166], [10.494, 4.646, 6.646], [2.569, 5.893, 1.988], [6.124, 8.523, 8.413], [7.241, 0.511, 5.869], [9.056, 6.656, 4.85], [9.77, 1.676, 5.918], [9.69, 9.074, 2.392], [1.1, 7.431, 4.012], [3.996, 7.951, 10.505], [0.166, 2.114, 8.625], [2.217, 3.44, 0.332], [4.819, 0.477, 7.525]], "Hf": [[2.973, 2.716, 3.005], [6.74, 5.87, 2.91], [2.608, 5.749, 8.269], [2.439, 2.267, 6.1], [10.135, 1.865, 0.934], [3.428, 5.326, 5.157], [6.289, 5.689, 9.572], [9.143, 6.971, 7.909]], "O": [[7.151, 6.782, 4.868], [0.849, 5.701, 1.868], [3.478, 9.679, 10.282], [0.219, 6.091, 4.724], [6.849, 7.022, 7.697], [1.235, 2.928, 1.85], [10.234, 0.308, 4.859], [2.975, 0.879, 1.996], [3.681, 7.248, 1.492], [9.569, 1.104, 9.493], [0.821, 9.412, 10.381], [8.981, 8.938, 0.742], [6.641, 3.774, 2.835], [6.823, 9.533, 5.358], [1.124, 2.209, 10.071], [6.772, 5.553, 0.919], [8.249, 5.475, 9.069], [3.037, 6.857, 6.46], [4.367, 5.382, 9.085], [9.316, 3.727, 0.547], [2.661, 6.67, 3.664], [4.284, 2.972, 7.771], [2.707, 7.479, 9.377], [6.114, 7.993, 2.76], [2.017, 4.13, 4.088], [1.388, 8.823, 5.105], [0.807, 8.527, 2.66], [9.527, 9.029, 8.606], [8.913, 7.897, 3.51], [5.482, 0.348, 1.285], [10.086, 7.019, 9.919], [1.73, 4.763, 9.835], [7.005, 3.89, 5.906], [8.681, 0.585, 6.999], [9.401, 8.031, 6.167], [4.86, 9.271, 7.489], [7.107, 9.806, 9.158], [3.308, 4.308, 1.64], [2.048, 4.291, 6.714], [8.079, 10.081, 2.921], [5.615, 7.69, 9.911], [3.687, 2.444, 10.471], [10.41, 0.248, 2.225], [8.114, 1.546, 4.781], [5.071, 5.143, 6.39], [6.118, 3.479, 9.798], [8.68, 5.269, 3.525], [0.389, 6.046, 7.753], [4.107, 3.118, 5.011], [3.345, 0.61, 6.607], [5.958, 1.449, 6.568], [9.436, 2.564, 2.898], [3.675, 9.096, 4.021], [2.043, 1.446, 4.35], [4.885, 5.931, 3.729], [8.798, 5.587, 6.388], [8.039, 1.441, 0.933], [10.148, 3.667, 8.156], [0.668, 1.49, 7.042], [10.048, 3.365, 5.426], [5.059, 1.013, 9.183], [1.725, 9.345, 7.608]], "Sc": [[7.355, 3.331, 0.985], [3.184, 8.91, 6.139], [10.197, 4.968, 9.825], [8.069, 3.487, 4.271], [0.076, 9.545, 6.412], [7.168, 10.238, 0.98], [0.148, 4.427, 3.171], [1.938, 10.183, 3.312]], "Si": [[4.819, 2.628, 9.277], [10.053, 8.591, 10.154]]}}, "structure_relaxed_by_dft": {"cubic_cell_side_angstrom": 10.535, "positions_angstrom": {"Al": [[5.38, 3.254, 6.294], [6.799, 5.706, 6.259], [8.524, 0.008, 8.627], [9.155, 0.849, 3.456], [2.105, 9.134, 9.242], [7.274, 8.619, 3.965], [4.002, 0.664, 0.47], [4.335, 7.645, 3.148], [10.492, 4.651, 6.614], [2.538, 5.885, 1.962], [6.106, 8.506, 8.4], [7.202, 0.506, 5.861], [9.036, 6.628, 4.842], [9.73, 1.674, 5.901], [9.66, 9.031, 2.392], [1.103, 7.408, 4.026], [3.986, 7.922, 10.468], [0.174, 2.116, 8.594], [2.204, 3.447, 0.344], [4.774, 0.482, 7.508]], "Hf": [[2.996, 2.682, 2.984], [6.739, 5.846, 2.89], [2.603, 5.739, 8.237], [2.409, 2.278, 6.048], [10.129, 1.835, 0.92], [3.422, 5.31, 5.125], [6.288, 5.667, 9.549], [9.13, 6.958, 7.889]], "O": [[7.13, 6.772, 4.854], [0.824, 5.644, 1.84], [3.486, 9.65, 10.265], [0.232, 6.056, 4.735], [6.834, 7.011, 7.68], [1.235, 2.897, 1.849], [10.194, 0.311, 4.839], [2.965, 0.865, 1.96], [3.661, 7.224, 1.482], [9.555, 1.104, 9.463], [0.818, 9.415, 10.351], [8.946, 8.91, 0.743], [6.619, 3.762, 2.837], [6.786, 9.492, 5.363], [1.139, 2.212, 10.033], [6.786, 5.523, 0.912], [8.241, 5.46, 9.046], [3.029, 6.845, 6.426], [4.359, 5.362, 9.077], [9.281, 3.684, 0.535], [2.64, 6.626, 3.643], [4.245, 2.976, 7.737], [2.7, 7.469, 9.336], [6.103, 7.977, 2.73], [2.012, 4.071, 4.098], [1.384, 8.813, 5.086], [0.8, 8.469, 2.649], [9.478, 9.013, 8.584], [8.882, 7.847, 3.492], [5.487, 0.465, 1.296], [10.077, 7.01, 9.887], [1.73, 4.766, 9.812], [6.993, 3.877, 5.912], [8.639, 0.599, 6.986], [9.383, 8.009, 6.137], [4.824, 9.247, 7.492], [7.062, 9.802, 9.151], [3.292, 4.304, 1.661], [2.027, 4.286, 6.691], [8.056, 10.036, 2.934], [5.614, 7.664, 9.898], [3.68, 2.483, 10.455], [10.389, 0.232, 2.227], [8.075, 1.533, 4.768], [5.056, 5.13, 6.375], [6.124, 3.46, 9.742], [8.662, 5.245, 3.525], [0.405, 6.048, 7.727], [4.108, 3.105, 4.982], [3.32, 0.616, 6.563], [5.929, 1.451, 6.567], [9.397, 2.553, 2.884], [3.662, 9.055, 3.996], [2.039, 1.421, 4.307], [4.88, 5.925, 3.72], [8.777, 5.572, 6.375], [8.045, 1.393, 0.945], [10.137, 3.67, 8.13], [0.663, 1.48, 7.011], [10.031, 3.357, 5.402], [4.991, 1.021, 9.169], [1.714, 9.331, 7.588]], "Sc": [[7.333, 3.269, 0.985], [3.177, 8.893, 6.115], [10.17, 4.957, 9.824], [8.04, 3.47, 4.272], [0.077, 9.536, 6.393], [7.124, 10.183, 1.013], [0.151, 4.373, 3.168], [1.927, 10.149, 3.273]], "Si": [[4.789, 2.653, 9.245], [10.026, 8.58, 10.127]]}}, "run_times": ["melt and quench on the learned potential PET-MAD-S 1.6 (with VASP's single points, to correct its pressure), 6 runs (100 to 103 atoms): 4,283 to 8,018 s each on 4 vCPUs (AMD EPYC).", "r²SCAN+rVV10 relaxation in VASP, 6 runs (100 to 103 atoms): 247 to 850 s each on 16 vCPUs (AMD EPYC, Intel Xeon).", "r²SCAN response to a field in VASP, 4 runs (100 to 103 atoms): 814 to 1,452 s each on 16 vCPUs (AMD EPYC).", "r²SCAN+rVV10 force constants in VASP, 4 runs (100 to 103 atoms): 449 to 713 s each on 16 vCPUs (AMD EPYC).", "r²SCAN+rVV10 elastic constants in VASP, 6 runs (100 to 103 atoms): 643 to 1,101 s each on 16 vCPUs (AMD EPYC).", "HSE06 levels in VASP, 4 runs (100 to 103 atoms): 94 to 320 s each on 16 vCPUs (AMD EPYC, Intel Xeon).", "r²SCAN optical spectrum in VASP, 4 runs (100 to 103 atoms): 450 to 821 s each on 16 vCPUs (AMD EPYC, Intel Xeon)."]}